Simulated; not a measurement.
{"material": "amorphous Al₇₉Si₂₁ oxide", "family": "silicate glasses and oxynitrides", "design": {"base": "Al", "second": "Si", "second_percent": 21, "third": null, "third_percent": 0, "fourth": null, "fourth_percent": 0, "nitrogen": 0}, "nominal_atomic_percent": {"Al": 30.33, "O": 61.61, "Si": 8.06}, "method": "One cell of this glass, which learned potentials quenched from the melt and DFT then relaxed. One cell's values scatter about the glass's. Springs kept the hot anions from pairing. So fast a quench leaves more disorder than a real glass has, and the composition may really crystallise or unmix. VASP then calculated the cells in r²SCAN+rVV10 at one k-point, without spin. A cell counts as relaxed if no force is over 0.15 eV/Å. A learned potential proposes how the ions follow a strain or a field, and directions in which it slides are pinned. That can leave one cell's modulus a fifth too high. The moduli are Voigt's averages, an upper bound. Neighbours are counted within 1.32 times the cation's usual distance to its three nearest anions, and their means are over the cations. The mean bond length averages each kind of bond's median. The formation energy is from the elements' crystals and molecules, whose runs had their own cutoff and k-meshes, with no correction. The electrons' responses are plain r²SCAN's. The spectrum is of independent electrons on a finer mesh, with the empty bands raised by HSE06's shift. Tauc's line is fitted where α is 30,000 to 200,000 per cm, and no gap is given where it ends well below the cells' lowest transitions. The index is at 633 nm, from ε∞ in a finite field, with that spectrum's dispersion.", "check_against_measurements": {"summary": "Against measurements on dense films and bulk glasses of oxides and oxynitrides, this method's mean error, and its root-mean-square error in a change, were: density 1% low and 5% (45 cases); Young's modulus 18% low and 21% (29 cases); index 1% high and 3% (34 cases); dielectric constant κ 3% low and 37% (76 cases); Tauc gap 13% low and 23% (31 cases, and 1 with no value). Over amorphous materials of all sorts, they were 1% high and 2% for 50 bond lengths, and 1% high and 13% for 53 coordination numbers. No formation energy or thermal conductivity was compared.", "properties": {"density": {"bar": "met", "least_change_taken_as_resolved": "12%"}, "Young's modulus": {"bar": "missed, with an error in a change of 21% (23% among films), against a bar of 11% and 64% for predicting no change", "least_change_taken_as_resolved": "26%"}, "refractive index": {"bar": "missed, with an error in a change of 4.1% among films, against a bar of 3.5% and 19% for predicting no change", "least_change_taken_as_resolved": "7%"}, "dielectric constant κ": {"bar": "missed, with an error in a change of 37% (45% among films), against a bar of 15% and 90% for predicting no change", "least_change_taken_as_resolved": "45%"}, "Tauc gap": {"bar": "missed, with an error in a change of 23%, against a bar of 9% and 39% for predicting no change", "least_change_taken_as_resolved": "26%"}, "mean bond length": {"bar": "missed, with an error in a change of 2.7% among films, against a bar of 2% and 22% for predicting no change", "least_change_taken_as_resolved": "4%"}, "mean coordination number": {"bar": "missed, with an error in a change of 13% (15% among films), against a bar of 10% and 69% for predicting no change", "least_change_taken_as_resolved": "17%"}}}, "atoms_in_the_cell": {"Al": 30, "O": 61, "Si": 8}, "density_g_per_cm3": 2.946, "youngs_modulus_gpa": 127.198, "mean_coordination": 4.395, "mean_bond_length_angstrom": 1.768, "formation_energy_ev_per_atom": -3.125, "static_dielectric_constant": 7.666, "refractive_index": 1.632, "tauc_gap_ev": 5.893, "bulk_modulus_gpa": 100.019, "shear_modulus_gpa": 49.377, "electronic_dielectric_constant": 2.628, "hse06_gap_between_levels_at_gamma_ev": 5.502, "failures": [], "structure_from_the_learned_potential": {"cubic_cell_side_angstrom": 10.444, "positions_angstrom": {"Al": [[7.817, 2.791, 9.035], [0.275, 1.117, 7.635], [2.998, 2.443, 6.303], [5.129, 6.393, 9.798], [4.715, 4.905, 3.378], [8.8, 5.686, 5.431], [0.86, 4.189, 6.914], [6.524, 9.444, 3.546], [8.772, 2.204, 6.243], [5.842, 2.244, 4.967], [7.896, 9.233, 0.832], [2.146, 9.953, 5.947], [2.452, 1.114, 10.44], [0.682, 7.058, 6.012], [4.064, 0.213, 3.771], [9.088, 3.706, 0.858], [9.28, 3.938, 3.643], [3.432, 4.355, 1.039], [9.625, 9.358, 6.351], [7.483, 10.44, 8.161], [5.173, 9.754, 6.564], [3.875, 7.397, 6.947], [2.221, 6.341, 8.946], [7.298, 7.875, 6.083], [1.593, 8.396, 3.677], [1.744, 4.887, 4.125], [10.322, 8.511, 9.406], [5.566, 0.748, 9.713], [7.896, 1.526, 1.825], [1.596, 7.001, 1.058]], "O": [[9.731, 0.667, 6.018], [3.905, 0.495, 9.905], [1.488, 0.14, 0.993], [4.659, 4.589, 9.887], [7.949, 7.701, 1.661], [7.117, 6.029, 5.948], [5.753, 0.246, 7.903], [0.492, 3.981, 3.429], [8.377, 4.455, 8.913], [6.043, 1.525, 0.88], [4.974, 3.773, 1.936], [2.694, 7.782, 2.269], [8.773, 5.752, 3.52], [0.003, 9.701, 8.066], [3.933, 6.784, 8.608], [5.058, 6.551, 3.084], [1.894, 1.073, 6.671], [7.391, 10.227, 2.206], [4.323, 6.08, 5.825], [2.148, 3.912, 5.707], [9.659, 9.408, 0.391], [4.771, 7.427, 0.679], [8.507, 1.457, 8.115], [9.608, 1.015, 2.046], [8.311, 2.325, 0.167], [10.288, 2.825, 7.15], [3.868, 1.354, 2.443], [8.675, 3.813, 5.255], [2.634, 9.797, 4.245], [7.973, 9.256, 7.031], [2.501, 5.684, 0.313], [8.368, 3.233, 2.395], [4.104, 1.794, 5.126], [1.957, 6.906, 7.233], [0.078, 6.688, 1.794], [2.613, 2.966, 0.275], [6.786, 6.525, 9.426], [1.541, 4.532, 8.569], [5.658, 8.079, 6.768], [7.402, 8.35, 4.443], [5.739, 4.529, 7.476], [3.023, 4.769, 2.897], [0.297, 9.149, 2.825], [1.373, 7.689, 9.87], [7.065, 1.95, 6.07], [4.889, 9.161, 2.765], [10.41, 5.431, 6.173], [3.485, 9.173, 6.718], [5.519, 10.294, 4.853], [5.556, 4.143, 4.783], [1.5, 6.708, 4.432], [0.808, 8.859, 5.636], [6.3, 1.954, 3.288], [1.152, 1.802, 9.192], [9.301, 7.078, 9.185], [0.212, 3.904, 0.27], [7.109, 10.028, 9.876], [3.709, 2.933, 7.834], [6.057, 2.516, 9.024], [9.268, 7.475, 5.982], [8.494, 5.427, 0.8]], "Si": [[0.083, 10.229, 1.657], [8.246, 5.934, 9.589], [4.948, 3.62, 8.562], [5.668, 5.248, 6.044], [5.213, 2.137, 2.086], [4.387, 7.712, 2.189], [8.953, 6.528, 2.054], [1.309, 3.36, 9.74]]}}, "structure_relaxed_by_dft": {"cubic_cell_side_angstrom": 10.425, "positions_angstrom": {"Al": [[7.815, 2.774, 9.009], [0.257, 1.112, 7.63], [2.987, 2.432, 6.289], [5.123, 6.379, 9.782], [4.724, 4.902, 3.363], [8.784, 5.67, 5.415], [0.859, 4.182, 6.906], [6.514, 9.435, 3.541], [8.763, 2.204, 6.216], [5.832, 2.24, 4.965], [7.876, 9.217, 0.831], [2.138, 9.936, 5.938], [2.444, 1.112, 0.003], [0.679, 7.043, 6.005], [4.052, 0.23, 3.766], [9.058, 3.702, 0.843], [9.272, 3.921, 3.624], [3.428, 4.35, 1.041], [9.605, 9.338, 6.321], [7.474, 10.411, 8.148], [5.164, 9.731, 6.549], [3.86, 7.382, 6.94], [2.217, 6.335, 8.935], [7.288, 7.854, 6.071], [1.587, 8.38, 3.682], [1.753, 4.878, 4.114], [10.312, 8.508, 9.392], [5.549, 0.737, 9.694], [7.876, 1.527, 1.822], [1.597, 6.993, 1.061]], "O": [[9.704, 0.664, 5.984], [3.888, 0.486, 9.879], [1.48, 0.139, 0.997], [4.653, 4.575, 9.871], [7.918, 7.686, 1.65], [7.105, 6.012, 5.931], [5.744, 0.234, 7.89], [0.502, 3.974, 3.412], [8.37, 4.439, 8.896], [6.03, 1.521, 0.872], [4.979, 3.777, 1.926], [2.689, 7.771, 2.272], [8.761, 5.739, 3.513], [0.005, 9.683, 8.044], [3.928, 6.765, 8.596], [5.052, 6.557, 3.099], [1.877, 1.072, 6.655], [7.376, 10.213, 2.2], [4.3, 6.062, 5.817], [2.14, 3.903, 5.692], [9.637, 9.396, 0.397], [4.774, 7.413, 0.682], [8.515, 1.43, 8.107], [9.588, 1.024, 2.076], [8.305, 2.304, 0.16], [10.266, 2.82, 7.141], [3.852, 1.367, 2.435], [8.668, 3.795, 5.236], [2.632, 9.776, 4.241], [7.961, 9.23, 7.021], [2.497, 5.675, 0.312], [8.335, 3.24, 2.382], [4.093, 1.791, 5.108], [1.951, 6.898, 7.225], [0.076, 6.681, 1.786], [2.612, 2.957, 0.275], [6.776, 6.513, 9.395], [1.54, 4.532, 8.554], [5.646, 8.055, 6.752], [7.397, 8.341, 4.433], [5.734, 4.517, 7.46], [3.029, 4.761, 2.887], [0.284, 9.127, 2.835], [1.381, 7.691, 9.859], [7.05, 1.965, 6.085], [4.882, 9.165, 2.753], [10.382, 5.42, 6.174], [3.476, 9.155, 6.71], [5.51, 10.275, 4.85], [5.549, 4.132, 4.769], [1.501, 6.688, 4.425], [0.808, 8.838, 5.615], [6.288, 1.943, 3.287], [1.147, 1.795, 9.176], [9.299, 7.068, 9.163], [0.207, 3.897, 0.274], [7.09, 10.003, 9.86], [3.697, 2.924, 7.818], [6.053, 2.502, 9.004], [9.252, 7.462, 5.97], [8.477, 5.422, 0.791]], "Si": [[0.075, 10.215, 1.671], [8.238, 5.925, 9.564], [4.942, 3.609, 8.546], [5.654, 5.237, 6.03], [5.206, 2.139, 2.078], [4.379, 7.711, 2.191], [8.932, 6.522, 2.05], [1.305, 3.356, 9.725]]}}, "run_times": ["melt and quench on the learned potential PET-MAD-S 1.6, 3 runs (99 atoms): 6,150 to 8,168 s each on 4 vCPUs (AMD EPYC).", "r²SCAN+rVV10 relaxation in VASP, 6 runs (99 atoms): 148 to 350 s each on 16 vCPUs (AMD EPYC, Intel Xeon).", "r²SCAN response to a field in VASP, 4 runs (99 atoms): 335 to 929 s each on 16 vCPUs (AMD EPYC, Intel Xeon).", "r²SCAN+rVV10 force constants in VASP, 4 runs (99 atoms): 301 to 531 s each on 16 vCPUs (AMD EPYC, Intel Xeon).", "r²SCAN+rVV10 elastic constants in VASP, with no result: 936 s on 16 vCPUs (AMD EPYC).", "HSE06 levels in VASP, 4 runs (99 atoms): 76 to 157 s each on 16 vCPUs (AMD EPYC, Intel Xeon).", "r²SCAN optical spectrum in VASP, 4 runs (99 atoms): 220 to 509 s each on 16 vCPUs (AMD EPYC, Intel Xeon).", "melt and quench on the learned potential PET-MAD-S 1.6 (with VASP's single points, to correct its pressure), 3 runs (99 atoms): 5,787 to 6,847 s each on 4 vCPUs (AMD EPYC).", "r²SCAN+rVV10 elastic constants in VASP, 5 runs (99 atoms): 764 to 857 s each on 16 vCPUs (AMD EPYC)."]}